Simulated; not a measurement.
{"formula": "C11H11CuNO7", "space_group": "P-1", "property": "orbital make-up of the electronic states", "method": {"name": "r²SCAN+rVV10, with Löwdin's projections of the states", "program": "our DFT code", "known_error": "In our tests on 61 crystals, our DFT code and VASP agreed within 0.05 eV on a centre and 1 point on a share nine times in ten, but another choice of orbitals often changes a share by 10 to 60% of itself, and typically moves a centre by 0.1 eV, or by 0.3 for an early metal's d and 0.7 for a metal's p."}, "notes": ["Our DFT code projects the states on free atoms' orbitals, made orthogonal by Löwdin's method, and our own script averages over energy, so counts and shares are approximate.", "A shell's centre is the mean energy of the middle 80% of its filled states, over all its element's atoms, and its marks are the means around their 10% and 90% points. Its count includes its share of the bonds, so a formally empty shell has one too.", "What a shell has below the lowest energy that is counted, as in the 2s bands of N, O and F, is left out, so its count can be short.", "Energies are from the valence-band top, and states are counted down to −12 eV. A shell may have gaps between its marks, so its centre is a mean and needn't be a level. Weight in a distant band can pull a mark far out, and the centre too.", "The shares of the highest filled and the lowest empty state are means over any states that are degenerate with them. Those within 0.3 eV can differ, since a flatter band nearby can outweigh that state.", "The rest of the states lies in shells that aren't named, such as most elements' outer s, or in no orbital, as between the atoms. Most metals' empty p shells aren't projected on, so their neighbours' counts and shares take in part of that weight.", "The remaining notes are on the crystal's structure and ground state.", "r²SCAN binds monovalent Cu in oxides too weakly against divalent Cu and the metal, by about 0.1 eV for each Cu atom in our test against measurement. So it makes Cu₂O unstable against CuO and Cu, though the real one is stable.", "Without a U, the gap in r²SCAN+rVV10 of a compound with moments on an open d shell can be several times too narrow.", "r²SCAN+rVV10 can choose the wrong magnetic order, or give one to a crystal that really has none."], "caution": "The crystal's structure or ground state is in some doubt; see the notes after the results.", "values": {"filled_shells": {"N 2p": {"electrons_per_atom": 3.5, "centre_eV": -5.12, "lower_mark_eV": -9.5, "upper_mark_eV": -1.6}, "H 1s": {"electrons_per_atom": 0.5, "centre_eV": -6.52, "lower_mark_eV": -9.4, "upper_mark_eV": -3.5}, "Cu 3d": {"electrons_per_atom": 9.2, "centre_eV": -1.84, "lower_mark_eV": -4.3, "upper_mark_eV": -0.3}, "C 2p": {"electrons_per_atom": 2.5, "centre_eV": -5.28, "lower_mark_eV": -9.7, "upper_mark_eV": -1.4}, "O 2p": {"electrons_per_atom": 4.8, "centre_eV": -4.03, "lower_mark_eV": -8.0, "upper_mark_eV": -1.3}}, "shares_within_0.3_eV_of_the_valence_band_top_percent": {"Cu 3d": 49, "O 2p": 33, "C 2p": 7, "N 2p": 5, "the rest": 5}, "shares_within_0.3_eV_of_the_conduction_band_bottom_percent": {"Cu 3d": 63, "O 2p": 21, "N 2p": 5, "C 2p": 4, "the rest": 6}, "shares_of_the_highest_filled_state_percent": {"Cu 3d": 66, "O 2p": 25, "N 2p": 2, "C 2p": 2, "the rest": 4}, "shares_of_the_lowest_empty_state_percent": {"Cu 3d": 63, "O 2p": 21, "N 2p": 5, "C 2p": 4, "the rest": 7}}, "structure": {"cell": {"a": 6.795, "b": 7.5, "c": 13.049, "alpha": 105.55, "beta": 88.67, "gamma": 116.72}, "sites": [["N", "2i", 0.2126, 0.3354, 0.2078], ["H", "2i", 0.0596, 0.7079, 0.4999], ["H", "2i", 0.1732, 0.5648, 0.0962], ["H", "2i", 0.1944, 0.5067, 0.9004], ["H", "2i", 0.1671, 0.8811, 0.4401], ["H", "2i", 0.243, 0.2093, 0.7929], ["H", "2i", 0.2748, 0.4973, 0.6906], ["H", "2i", 0.2984, 0.7197, 0.6969], ["H", "2i", 0.2861, 0.9705, 0.8794], ["H", "2i", 0.3247, 0.2436, 0.5578], ["H", "2i", 0.3308, 0.8864, 0.0452], ["H", "2i", 0.4009, 0.192, 0.6518], ["Cu", "2i", 0.1588, 0.5515, 0.3206], ["C", "2i", 0.2126, 0.4048, 0.9406], ["C", "2i", 0.202, 0.4386, 0.0487], ["C", "2i", 0.2425, 0.2352, 0.8786], ["C", "2i", 0.2285, 0.3071, 0.1008], ["C", "2i", 0.1959, 0.2362, 0.3693], ["C", "2i", 0.267, 0.1038, 0.9265], ["C", "2i", 0.2661, 0.139, 0.0385], ["C", "2i", 0.2412, 0.2101, 0.2545], ["C", "2i", 0.3009, 0.014, 0.0912], ["C", "2i", 0.296, 0.0526, 0.2], ["C", "2i", 0.3452, 0.9241, 0.2564], ["O", "2i", 0.2141, 0.5943, 0.7193], ["O", "2i", 0.1334, 0.3749, 0.4095], ["O", "2i", 0.1758, 0.7636, 0.4544], ["O", "2i", 0.1816, 0.7452, 0.2453], ["O", "2i", 0.2127, 0.1223, 0.4182], ["O", "2i", 0.3796, 0.3012, 0.6338], ["O", "2i", 0.4651, 0.0073, 0.6993]], "relaxed_in": "r²SCAN+rVV10", "starting_structure": "a measured one from the Crystallography Open Database"}, "ground_state": {"method": "r²SCAN+rVV10", "program": "our DFT code", "energy_above_hull_meV_per_atom": 163, "magnetic_order": "antiferromagnetic"}, "notes_on_the_results": {"notes": ["The remaining notes are on the crystal's structure and ground state.", "The crystal's relaxation moved far from the starting structure.", "Its volume ends 6% smaller than in the measured structure from which it began. The calculation leaves out thermal and zero-point expansion."]}, "run_times": {"this_property": ["Our DFT code, r²SCAN+rVV10 single point with density of states (124 atoms, 36 k-points, 200-point k-mesh for the density of states, spin-polarised): 14 min on 16 vCPUs (AMD EPYC)."]}}